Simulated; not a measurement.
{"formula": "CuSiO3", "space_group": "R-3", "property": "pair of antisites", "of": {"defect": "Cu and Si on each other's sites", "charge": 0}, "method": {"name": "r²SCAN supercell, relaxed in a fixed cell", "program": "dft", "known_error": "It wasn't checked against measurement; in seven tests a larger cell changed it by up to 0.34 eV, and may change it by more where the two atoms aren't neighbours or leave their sites."}, "notes": ["Two nearby atoms of unlike elements, from among Cu and Si, were exchanged in an antiferromagnetic supercell of 120 atoms that repeats every 13.3 Å, and all atoms were relaxed in the fixed cell.", "Only the neutral defect was calculated, though in a crystal with a gap a charged one may cost less.", "The remaining notes are on the crystal's structure and ground state.", "r²SCAN can choose the wrong magnetic order, or give one to a crystal that really has none."], "caution": "The crystal's structure or ground state is in some doubt; see the notes after the results.", "structure": {"cell": {"a": 14.459, "c": 7.736}, "sites": [["Cu", "18f", 0.0102, 0.4089, 0.4448], ["Si", "18f", 0.0423, 0.825, 0.5372], ["O", "18f", 0.0166, 0.7173, 0.4304], ["O", "18f", 0.0573, 0.5543, 0.375], ["O", "18f", 0.0707, 0.1817, 0.4155]], "relaxed_in": "r²SCAN", "starting_structure": "a measured one from the Crystallography Open Database"}, "values": {"energy_to_exchange_two_nearby_atoms_eV": 4.58}, "ground_state": {"method": "r²SCAN", "program": "dft", "energy_above_hull_meV_per_atom": 50, "magnetic_order": "antiferromagnetic"}, "notes_on_the_results": {"notes": ["The cheapest pair is Cu–Si (3.08 Å), whose exchange takes 4.58 eV.", "The mean distance to the atoms that were nearest to each site goes from 1.92 to 1.65 Å with Si on Cu's site (4 O) and from 1.63 to 2.29 Å with Cu on Si's site (4 O, which end at 1.79 to 3.71 Å). The distances that shorten by 0.4 Å or more, to under 3.6 Å, are 1 O–Si from 4.21 to 3.42 Å, 1 O–O from 3.83 to 2.76 Å, 1 O–O from 3.81 to 3.00 Å, 1 O–O from 4.37 to 3.05 Å, 1 O–O from 3.81 to 3.38 Å, 1 O–O from 4.55 to 3.44 Å and 1 more, which may include new bonds. Besides, 2 O move by 0.8 to 2.2 Å.", "The exchanged atoms' moments: Cu +0.5 μB, against +0.7 on its own site. Each is counted in a sphere whose size follows the atom's shortest bond, so part of a change can come from that. The crystal's gap in r²SCAN is 1.84 eV, and the swap leaves 3.0 electrons in it, about 0.6 eV above the valence band (from 0.4 to 0.8 eV in this cell), and 1.0 empty states in it, about 0.8 eV above the valence band. Further empty levels lie down to about 0.2 eV under the conduction band, and further filled levels lie up to about 0.3 eV above the valence band.", "A learned potential (PET-OMat) gave DFT its first guesses, and found no other low minimum by pushing the atoms around this pair, leaving aside any in which it goes back. Also relaxed: Cu–Si (3.10 Å), 0.08 eV higher; Cu–Si (3.28 Å), 0.26 eV higher; Cu–Si (3.17 Å), 0.61 eV higher.", "The remaining notes are on the crystal's structure and ground state.", "Without a U, the gap in r²SCAN of a compound with moments on an open d shell can be several times too narrow."]}, "run_times": {"this_property": ["The learned potential PET-OMat, relaxations of a supercell with an antisite pair (120 atoms, 4 defect positions): 6.1 min on 16 vCPUs (AMD EPYC).", "r²SCAN relaxation in a fixed cell, 7 runs (120 atoms, 4 k-points, spin-polarised): from 1.9 min (6 steps) to 2.9 min (7 steps) on 16 vCPUs (AMD EPYC), summing to 16 min.", "r²SCAN single point, 9 runs (spin-polarised): from 17 s (60 atoms, 16 k-points) to 3.3 min (120 atoms, 2×2×2 k-mesh) on 16 vCPUs (AMD EPYC), summing to 14 min.", "r²SCAN single point (60 atoms, 2×2×2 k-mesh, spin-polarised): 38 s on 4 vCPUs (AMD EPYC 9R45).", "Together these used 9.9 vCPU-hours.", "Its runs, timed or not, include those on the perfect crystal."]}}